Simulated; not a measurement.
{"formula": "RbBr", "space_group": "Fm-3m", "property": "relaxed structure and ground state", "method": {"name": "r²SCAN+D4", "program": "dft", "in_general": "The crystal is relaxed with density functional theory in a plane-wave PAW code, using r²SCAN+D4, with spin. That is r²SCAN, a meta-GGA functional, with the D4 correction for dispersion forces. DFT starts from a learned potential's guess (PET-MAD or PET-OMat) where that lies near the starting structure, and from the starting structure too where the guess goes far. A few collinear magnetic orders are tried wherever a moment survives, and the relaxation keeps the starting symmetry unless such an order lowers it. All this is at 0 K, for perfectly ordered crystals, without zero-point energy, spin–orbit coupling or a Hubbard U. D4 adds an attraction between pairs of atoms, whose strength goes by their elements, their numbers of neighbours and their estimated charges, and a term for triples. For many elements the pairs' strength can change abruptly with the number of neighbours, which put steps of up to 40 meV per atom in the energies of their measured crystals as we scaled the cells. Such steps turned up with Be, Na, Mg, K, Ca, Cr, Mn, Fe, Co, Ni, Rb, Sr, Tc, Ru, Pd, In, Sn, Cs, Ba, Eu, Re, Os, Tl and Pb, though seldom with some of them. Smaller ones, of up to about 7 meV per atom, also turned up with some of the other elements, most often Mo and W."}, "notes": ["The dispersion term of r²SCAN+D4 can change abruptly with an atom's number of neighbours. As we scaled measured crystals' cells, this put steps of up to 11 meV per atom in the energies of some with Rb. We didn't check this crystal or its elements' references for such a step. One could make its cell and energy wrong."], "structure": {"cell": {"a": 6.897}, "sites": [["Rb", "4a", 0, 0, 0], ["Br", "4b", 0.5, 0.5, 0.5]], "relaxed_in": "r²SCAN+D4", "starting_structure": "a measured one from the Crystallography Open Database", "before_relaxation": {"space_group": "Fm-3m", "cell": {"a": 6.877}, "sites": [["Rb", "4a", 0, 0, 0], ["Br", "4b", 0.5, 0.5, 0.5]]}}, "values": {"volume_Å3_per_atom": 41.01, "density_g_per_cm3": 3.35, "formation_energy_eV_per_atom": -1.976, "band_gap_eV": 4.92, "least_direct_gap_eV": 4.92, "magnetic_order": "none"}, "measured": ["Measured at an unlisted temperature: a = 6.877 Å (source paper unknown; COD 9009737). That cell is probably in the old kX units, and so may be 0.2% too short. The relaxed volume is 0.9% larger.", "That cell is probably in kX units, and so 0.2% too short, which makes its volume 0.6% too small."], "notes_on_the_results": {"notes": ["Relaxed RbBr: space group Fm-3m, 2 atoms in the primitive cell, 41.01 Å³ per atom, 3.35 g/cm³", "Neighbours: Rb has 6 Br at 3.45 Å [RbBr₆ octahedron]. Br has 6 Rb at 3.45 Å.", "Formation energy: −1.976 eV per atom, from bcc Rb (space group Im-3m) and solid Br₂ (space group Cmce).", "Magnetism: no moments survive from a start with parallel spins.", "Band gap (r²SCAN+D4): 4.92 eV, direct, at Γ."]}, "run_times": {"this_calculation": ["r²SCAN+D4 single point (2 atoms, 5×5×5 k-mesh, spin-polarised): 3 s on 4 vCPUs (Intel Xeon).", "r²SCAN+D4 relaxation, 2 runs (2 atoms): 3 s (8×8×8 k-mesh, 2 steps) and 4 s (5×5×5 k-mesh, 5 steps) on 4 vCPUs (Intel Xeon).", "r²SCAN+D4 single point with band energies, 2 runs (2 atoms, 5×5×5 k-mesh): 1 s (bands at 2 k-points) and 4 s (bands at 47 k-points) on 4 vCPUs (Intel Xeon).", "Together these used 60 vCPU-seconds."]}}